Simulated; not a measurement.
{"step": "Pt(MeCp)(CH3)3* + H* → Pt(CH3)3* + MeCpH*", "abbreviations": {"MeCpH": "1-methylcyclopentadiene, C6H8", "MeCp": "methylcyclopentadienyl, C6H7"}, "face": "PtSi(011)", "about": "Part of a network of reactions for the thermal atomic layer deposition of PtSi on itself. The slab was cut from the crystal at rev-vdW-DF2's lattice (a = 5.657, b = 3.626, c = 5.967 Å), and is 8.2 Å thick, with its lowest 50% of atoms held and Si outermost. In rev-vdW-DF2 it had the lowest surface energy of 37 endings of 9 low-index faces that aren't polar, each in its smallest cell, at chemical potentials midway between those of the film's equilibria with its two neighbouring solids. In rev-vdW-DF2's tests of this slab with Cl, CO and an adatom, a finer k-mesh than the energies' moved an energy of adsorption by up to 0.02 eV (1.4%), and more held layers by 0.11 eV (9.7%), where the percentages are of those energies' mean size.", "method": "Plane-wave PAW DFT in our DFT code. rev-vdW-DF2 made the structures and vibrations, from starts that learned potentials proposed, and r²SCAN+rVV10, optB88-vdW and RPBE are single points on those structures. optB88-vdW is close kin to rev-vdW-DF2, so their agreement shows little, and RPBE has no dispersion, so it binds large fragments too weakly. A star marks what is adsorbed. Each fragment is alone in its cell on a clean face, where a film that grows is crowded and rough. Energies are electronic, with no zero-point energy unless they say so. The slab is Pt48Si48, with its lowest 48 atoms held, in a cell of 1.58 nm² by 27.5 Å, with a dipole correction. Its k-mesh is 2×2 shifted for structures and 2×2 shifted for energies, which are extrapolated from a Gaussian smearing of 0.2 eV. Each energy had a search for lower electronic states. rev-vdW-DF2's also tested for a magnet, and the other methods have spin only where it found one. Wavenumbers are with the slab held still, so by the reduced mass the stretch of a bond to one of its atoms is too low, by up to about half where that atom is much the lighter. Reactants and products are each at their lowest found, and apart, from runs that aren't among those timed here. For a metal complex that any cycle doses, a whole silane, H2, O2, O3 and N2O, that is only among the forms in which it lands from the gas. Atoms count as bonded within 1.22 times the sum of their covalent radii plus 0.1 Å, and hollows of different stacking aren't told apart.", "search": "The learned potential PET-MAD began 32 scans, and refined the lowest. Another learned potential climbed from 32 copies of the lowest tops. DFT tried 2 of the lowest paths, and a lower one may exist. Moves between sites and conformers are taken to be faster than the step. One calculator jumped between all these structures, which is the likely cause of any warning on its trajectory's energy.", "known_errors": ["Against 15 barriers of small molecules on Ru, Rh, Ir and NiAl, derived from measurements (three are those of functionals that match molecular beams, one of them RPBE), the mean absolute error was 0.41 eV (46% of the mean size) in rev-vdW-DF2, 0.50 (55%) in r²SCAN+rVV10, 0.35 (39%) in optB88-vdW and 0.16 (18%) in RPBE. On average rev-vdW-DF2 put the 7 from the gas 0.56 eV (77%) too low, the 5 splittings on the surface 0.29 eV (31%) too low and the 3 recombinations 0.28 eV (22%) too high. In rev-vdW-DF2, 29 differences between them of over 0.2 eV (0.87 on average) were 58% off, and 86% had the right sign. So rev-vdW-DF2 missed our pass mark (0.2 eV and 25%, with differences under 50% off and 85% right in sign). RPBE met it. Trends between faces are barely tested. No measured case had a halogen, a precursor or a large ligand, or was on Mo or a silicide.", "In all 26 whole reactions that were checked against tabulated enthalpies (of metal halides, carbonyls and RuO₄), all four methods put the way from the gaseous precursor to the film too far uphill, by a mean 1.6 to 1.9 eV a molecule (47% to 57% of the mean size). Their spread doesn't show this error, and how it's shared among the steps is unknown.", "A random 162 steps were searched again on PET-MAD alone, about three times as hard and from another seed. In rev-vdW-DF2 its top was over 0.1 eV lower (about 14% of a typical barrier) in 24, and that much higher in 11. Only 10 of the lower ones were converged saddles that lead to the products, and those were at most 0.5 eV lower.", "As a test of the program alone, VASP made r²SCAN+rVV10 single points on the same structures for 1099 steps of smaller fragments without spin. Its barriers differed from our DFT code's by a mean 0.004 eV (0.6% of their mean size), and by at most 0.03."], "outcome": "The top is a saddle that was converged on DFT's forces, with a negative curvature along its mode. DFT relaxations from its two sides gave the structures before and after it. Those could stop at 0.05 eV/Å, so either may be a shelf and no true minimum. It's the highest point of a path of several stages, not all of which DFT followed.", "top_above_the_reactants_eV": {"r²SCAN+rVV10": 1.54, "optB88-vdW": 1.54, "RPBE": 1.67}, "reaction_energy_eV": {"rev-vdW-DF2": -2.07, "r²SCAN+rVV10": -2.29, "optB88-vdW": -2.01, "RPBE": -1.63, "range": "0.66 eV, 33% of their mean size (0.28 eV without RPBE)", "signs": "agree"}, "rates": {"about": "By transition-state theory, at kT/h over the highest in free energy of the top and the two sides, with no tunnelling, diffusion or count of equivalent paths. Where two fragments meet, a constant is per site, and is to be multiplied by both coverages. The adsorbate's atoms vibrate harmonically on a rigid slab, with imaginary modes and those under 50 cm⁻¹ raised to that, which understates the entropy of what is loosely bound.", "°C": [200, 300, 400], "forward": {"rev-vdW-DF2_zero_point_change_to_the_top_eV": -0.07, "rev-vdW-DF2_prefactor_over_the_top_at_300_°C_per_s": "3.9e+11", "log10_rate_constant_per_s": {"rev-vdW-DF2": [-2.9, -0.4, 1.4], "r²SCAN+rVV10": [-4.1, -1.3, 0.6], "optB88-vdW": [-4.0, -1.3, 0.6], "RPBE": [-5.4, -2.5, -0.4], "range": [2.5, 2.1, 1.8], "range_without_RPBE": [1.2, 0.9, 0.8]}}, "backward": {"rev-vdW-DF2_zero_point_change_to_the_top_eV": -0.16, "rev-vdW-DF2_prefactor_over_the_top_at_300_°C_per_s": "1.2e+12", "log10_rate_constant_per_s": {"rev-vdW-DF2": [-23.6, -17.3, -12.9], "r²SCAN+rVV10": [-27.1, -20.3, -15.4], "optB88-vdW": [-24.1, -17.8, -13.3], "RPBE": [-21.4, -15.6, -11.4], "range": [5.7, 4.7, 4.0], "range_without_RPBE": [3.5, 3.0, 2.5]}}}, "in_rev-vdW-DF2": {"apart": {"Pt(MeCp)(CH3)3*": "C to 1 Si", "H*": "H to 1 Si", "Pt(CH3)3*": "Pt to 2 Pt and 2 Si", "MeCpH*": "C to 1 Si (×2)"}, "along_the_path": {"before": {"eV_against_the_top_on_the_structures_mesh": -0.1, "parting_Pt1–C21_Å": 2.28, "forming_C25–H27_Å": 2.32, "bonded": "C to 1 Si (×2); H to 1 Pt"}, "top": {"eV_against_the_top_on_the_structures_mesh": 0.0, "parting_Pt1–C21_Å": 2.24, "forming_C25–H27_Å": 1.7, "bonded": "C to 1 Si (×2); H to 1 Pt"}, "after": {"eV_against_the_top_on_the_structures_mesh": -1.28, "parting_Pt1–C21_Å": 2.27, "forming_C25–H27_Å": 1.1, "bonded": "C to 1 Si (×2)"}}, "at_the_top": {"bonds_to_the_slab_Å": {"C18–Si(s)": [2.03], "C23–Si(s)": [2.03], "H27–Pt(s)": [1.68]}, "own_bonds_Å": {"Pt1–C2": 2.08, "Pt1–C6": 2.06, "Pt1–C10": 2.06, "C14–C18": 1.53, "Pt1–C19": 2.43, "C18–C19": 1.51, "Pt1–C21": 2.24, "C19–C21": 1.39, "Pt1–C23": 2.42, "C21–C23": 1.51, "Pt1–C25": 2.42, "C18–C25": 1.52, "C23–C25": 1.51}, "bader_charge_e": -0.62, "bader_charges_e": {"Pt1": 0.47, "C2": -0.08, "C6": -0.04, "C10": -0.1, "C14": 0.02, "C18": -0.42, "C19": -0.07, "C21": -0.1, "C23": -0.51, "C25": -0.19}, "work_function_eV": {"clean": 5.07, "with_it": 4.07}, "d_band_centre_of_the_bonded_atoms_when_clean_eV": -3.27, "largest_move_of_a_slab_atom_Å": 0.12, "wavenumbers_cm-1": "549i 28 36 60 74 93 96 115 119 145 151 162 194 203 219 229 241 264 273 327 404 445 510 536 541 557 613 628 713 762 778 786 793 808 825 831 833 842 862 887 908 922 961 985 1038 1055 1108 1150 1191 1200 1209 1217 1246 1313 1362 1398 1399 1406 1413 1422 1424 1430 1436 1443 1508 2869 2928 2936 2937 2951 3001 3004 3013 3027 3029 3045 3047 3056 3090 3098 3111"}}, "notes": ["Pt(MeCp)(CH3)3* is taken as it lands from the gas, with no full bond from its Pt to the slab. A form with one may be much lower, and may be the one in which it lands on another face."], "run_times": ["a search for a fragment's poses with the learned potential PET-MAD (122 atoms): 1,236 s on 16 vCPUs (AMD EPYC).", "a search for a step's saddles with the learned potential PET-MAD (123 atoms): 3,558 s on 16 vCPUs (AMD EPYC).", "rev-vdW-DF2 search for a saddle and its ends in our DFT code, with the learned potential PET-MAD choosing the steps (123 atoms): 2,577 s on 16 vCPUs (AMD EPYC).", "rev-vdW-DF2 relaxation of a slab in our DFT code (96 atoms): 43 s on 16 vCPUs (AMD EPYC).", "rev-vdW-DF2 single point on a slab in our DFT code, with a search for lower electronic states, 3 runs (96 to 123 atoms): 36 to 998 s each on 16 vCPUs (AMD EPYC, Intel Xeon).", "r²SCAN+rVV10 single point on a slab in our DFT code, with a search for lower electronic states, 2 runs (96 to 123 atoms): 139 to 273 s each on 16 vCPUs (AMD EPYC, Intel Xeon).", "optB88-vdW single point on a slab in our DFT code, with a search for lower electronic states, 2 runs (96 to 123 atoms): 39 to 47 s each on 16 vCPUs (AMD EPYC).", "RPBE single point on a slab in our DFT code, with a search for lower electronic states, 2 runs (96 to 123 atoms): 25 to 31 s each on 16 vCPUs (AMD EPYC).", "searches for saddles and their ends with a learned potential, and not DFT (123 atoms): 12 s on one shared H100.", "rev-vdW-DF2 force constants of an adsorbate by finite differences in our DFT code, 5 runs (123 atoms): 727 to 1,828 s each on 16 vCPUs (AMD EPYC, Intel Xeon)."]}